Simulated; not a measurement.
{"formula": "KNa2RhBr6", "space_group": "R3", "property": "Bader charges", "method": {"name": "r²SCAN+rVV10, with Bader's analysis of the density", "program": "our DFT code", "known_error": "In our tests on over 100 crystals, our DFT code's and VASP's mean charges of an element differed by 0.01 e in the median, and by about 0.3 e at most, in perchlorates, where our DFT code's match a calculation with all the electrons."}, "notes": ["A Bader charge is not an oxidation state: in a salt it's usually smaller, and in an alloy it also counts how the atoms share the space.", "Our own script averages the atoms' charges, and gives any maximum of the density on a bond between two like atoms of a non-metal or metalloid to those atoms.", "The remaining notes are on the crystal's structure and ground state.", "In our tests on compounds of Rh, Ir, Pd, Pt or Au with oxygen or a halogen, the gap in r²SCAN+rVV10 was typically 30 to 50% narrower than HSE06's, which may itself be too wide."], "values": {"mean_charges_e": {"K": 0.84, "Na": 0.87, "Rh": 0.77, "Br": -0.56}, "mean_basin_volumes_Å3": {"K": 21.2, "Na": 9.7, "Rh": 14.8, "Br": 38.8}}, "structure": {"cell": {"a": 7.201, "c": 19.445}, "sites": [["K", "3a", 0, 0, 0], ["Na", "3a", 0, 0, 0.1881], ["Na", "3a", 0, 0, 0.7067], ["Rh", "3a", 0, 0, 0.5137], ["Br", "9b", 0.0477, 0.3758, 0.1068], ["Br", "9b", 0.0674, 0.6876, 0.257]], "relaxed_in": "r²SCAN+rVV10", "starting_structure": "a calculated one from the Alexandria database"}, "ground_state": {"method": "r²SCAN+rVV10", "program": "our DFT code", "energy_above_hull_meV_per_atom": 73, "magnetic_order": "none"}, "run_times": {"this_property": ["Our DFT code, r²SCAN+rVV10 single point with Bader charges (10 atoms, 5×5×5 k-mesh): 24 s on 4 vCPUs (AMD EPYC)."]}}